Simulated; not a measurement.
{"formula": "RbBeInF4", "space_group": "P2_1/m", "property": "refractive index and optical absorption", "method": {"name": "r²SCAN by independent particles, moved to HSE06's gap, without excitons, local fields, phonons or spin–orbit coupling", "program": "dft", "known_error": "In our tests on 54 crystals with direct gaps over 1.2 eV, it missed the refractive index measured below the gap by 3% on average, while Abbe numbers were about a quarter too high, and absorption near the edge was often only half the measured."}, "notes": ["The onsets share the error of HSE06's gap. In our tests on 31 oxides and halides of Zn, Cd, Ga, In, Ge, Sn or Sb, HSE06's gap was nearly always narrower than the measured one, by 0.55 eV on average.", "Coordinates of k are in the reciprocal axes of the conventional cell.", "The remaining notes are on the crystal's structure and ground state.", "The gap of a halide in r²SCAN is typically 25 to 35% too narrow, by our tests."], "structure": {"cell": {"a": 6.757, "b": 5.603, "c": 7.471, "beta": 114.72}, "sites": [["Rb", "2e", 0.2279, 0.25, 0.0223], ["Be", "2e", 0.504, 0.25, 0.7199], ["In", "2e", 0.7955, 0.25, 0.4801], ["F", "2e", 0.4593, 0.25, 0.4978], ["F", "2e", 0.7521, 0.25, 0.8513], ["F", "4f", 0.399, 0.0238, 0.7672]], "relaxed_in": "r²SCAN", "starting_structure": "a calculated one from the Alexandria database"}, "values": {"refractive_index_at_long_wavelengths": 1.65, "electronic_permittivity": 2.72, "refractive_index_at_589_nm": 1.71, "refractive_index_at_589_nm_by_polarisation": {"at 46° from c": 1.62, "at 21° from a": 1.7, "along b": 1.82}, "birefringence_at_long_wavelengths": 0.133, "birefringence_at_589_nm": 0.199, "abbe_number": 13, "onset_of_direct_absorption_at_1_per_μm_eV": 3.72, "onset_above_band_gap_eV": 0.43, "onset_of_direct_absorption_at_10_per_μm_eV": 3.86, "direct_absorption_at_589_nm_per_μm": 0, "efficiency_of_an_ideal_solar_cell_0.5_μm_thick_by_direct_absorption_percent": 0.6}, "ground_state": {"method": "r²SCAN", "program": "dft", "energy_above_hull_meV_per_atom": 35, "magnetic_order": "none"}, "notes_on_the_results": {"notes": ["Every transition is moved up by 0.47 eV, which makes the least direct gap 3.49 eV, as in HSE06. The band gap in HSE06 is 3.30 eV, and without phonons nothing is absorbed between the two.", "The transition across r²SCAN's least direct gap, at the zone-boundary point k = (0, 0, 0.5), is forbidden or nearly so: its Kane energy 2|p|²/m is under 0.01 eV. The first transition at that point whose mean Kane energy is 1 eV or more lies 0.77 eV higher.", "Some polarisation reaches 1 per μm at 3.66 eV, and at 4.95 eV all of them do, a spread of 1.29 eV. The first polarisation lies along b and the last at 48° from c, 90° apart.", "Up to 10 eV, the mean ε₂, smoothed by 0.1 eV, has peaks of 2.6 at 4.0 eV, 3.5 at 5.3 eV, 3.6 at 6.4 eV and 0.94 at 8.7 eV."]}, "run_times": {"this_property": ["HSE06 single point with band energies (14 atoms, 36 k-points, bands at 7 k-points): 22 s on 16 vCPUs (Intel Xeon).", "r²SCAN single point with independent-particle optics (14 atoms, 64 k-points, 103 bands, k·p interpolation between the k-points): 59 s on 4 vCPUs (Intel Xeon).", "r²SCAN single point with independent-particle optics (14 atoms, 64 k-points, 1 k-point for the optics, 25 empty bands): 28 s on 4 vCPUs (Intel Xeon).", "Together these used 12 vCPU-minutes."]}}